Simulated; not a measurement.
{"formula": "MgTiPt", "space_group": "P-3m1", "property": "Bader charges", "method": {"name": "r²SCAN, with Bader's analysis of the density", "program": "our DFT code", "known_error": "In our tests on over 100 crystals, our DFT code's and VASP's mean charges of an element differed by 0.01 e in the median, and by about 0.3 e at most, in perchlorates, where our DFT code's match a calculation with all the electrons."}, "notes": ["A Bader charge is not an oxidation state: in a salt it's usually smaller, and in an alloy it also counts how the atoms share the space.", "Our own script averages the atoms' charges, and gives any maximum of the density on a bond between two like atoms of a non-metal or metalloid to those atoms.", "Electrons between the atoms, as in an electride, count as an atom's unless the density has a maximum there.", "The values leave out spin–orbit coupling."], "values": {"mean_charges_e": {"Mg": 1.54, "Ti": 1.39, "Pt": -2.93}, "mean_basin_volumes_Å3": {"Mg": 5.8, "Ti": 10.9, "Pt": 33.3}}, "structure": {"cell": {"a": 4.517, "c": 5.663}, "sites": [["Mg", "1a", 0, 0, 0], ["Mg", "1b", 0, 0, 0.5], ["Ti", "2d", "1/3", "2/3", 0.2053], ["Pt", "2d", "1/3", "2/3", 0.7449]], "relaxed_in": "r²SCAN", "starting_structure": "a calculated one from the Open Quantum Materials Database"}, "ground_state": {"method": "r²SCAN", "program": "our DFT code", "energy_above_hull_meV_per_atom": 34, "magnetic_order": "none"}, "run_times": {"this_property": ["Our DFT code, r²SCAN single point with Bader charges (6 atoms, 972 k-points): 13 s on 4 vCPUs (AMD EPYC)."]}}